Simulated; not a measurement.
{"formula": "Sr4Nb2O9", "space_group": "P6_3/m", "property": "Seebeck coefficient against doping and temperature", "of": {"carriers": "electrons"}, "method": {"name": "Boltzmann equation at a constant relaxation time, on r²SCAN's bands with spin–orbit coupling", "program": "The DFT code and BoltzTraP2 26.3.1", "known_error": "In our only tests with gaps over 1 eV in r²SCAN, on three oxides and TiCoSb, whose gaps reach 2.2 eV, it fell short of all 14 measured coefficients, typically by a third. Our checks add no k-points between the lines that a note describes, so a value can occasionally be off by several times what they show, above all where many bands cross near an edge, as in a supercell."}, "notes": ["Each mass is that of one parabolic band with as many electrons and the same conductivity or Seebeck coefficient.", "The values without an axis are for grains of all orientations side by side.", "While one sign of carrier conducts, the coefficient depends on how the relaxation time changes with energy, and not on its length. The second set of values has scattering in proportion to the density of states, which in doped crystals missed measurements by more, nearly always falling short, and sometimes had the wrong sign.", "The highest power factor is sought among the dopings of 10¹⁷ to 10²¹ per cm³ that give the coefficient the carriers' own sign, and leave the Fermi level within 0.5 eV of the gap.", "Doping only moves the Fermi level in the static crystal's bands, which is crude at 10²¹ per cm³. Phonon drag and polarons are left out, and whether the crystal can be so doped or so heated isn't calculated.", "The remaining notes are on the crystal's structure and ground state.", "In a wide-gap oxide of Ti, V, Nb, Ta, Mo or W, the gap in r²SCAN is typically 0 to 15% below the measured edge of absorption, by our tests."], "values": {"net_doping_per_cm3": [1e+18, 1e+19, 1e+20, 1e+21], "seebeck_coefficient_microvolt_per_K": {"300 K": [-614, -417, -231, -106], "600 K": [-727, -528, -332, -148], "900 K": [-765, -567, -369, -172]}, "seebeck_coefficient_with_scattering_by_density_of_states_microvolt_per_K": {"300 K": [-532, -335, -144, -6], "600 K": [-644, -446, -250, -74], "900 K": [-704, -506, -308, -120]}, "seebeck_coefficient_by_axis_microvolt_per_K": {"a": {"300 K": [-617, -420, -234, -105], "600 K": [-726, -528, -332, -145], "900 K": [-762, -563, -365, -167]}, "c": {"300 K": [null, null, null, null], "600 K": [null, null, null, null], "900 K": [null, null, null, null]}}, "conductivity_over_relaxation_time_1e18_per_ohm_m_s": {"300 K": [0.0083, 0.082, 0.75, 4.8], "600 K": [0.0045, 0.044, 0.43, 3.4], "900 K": [0.003, 0.03, 0.29, 2.5]}, "conductivity_over_relaxation_time_by_axis_1e18_per_ohm_m_s": {"a": {"300 K": [0.0095, 0.095, 0.88, 5.7], "600 K": [0.0052, 0.052, 0.5, 4.0], "900 K": [0.0035, 0.035, 0.34, 2.9]}, "c": {"300 K": [null, null, null, null], "600 K": [null, null, null, null], "900 K": [null, null, null, null]}}, "fermi_level_above_the_conduction_band_bottom_eV": {"300 K": [-0.12, -0.06, 0.0, 0.09], "600 K": [-0.32, -0.2, -0.08, 0.05], "900 K": [-0.55, -0.37, -0.19, 0.0]}, "conductivity_mass_in_electron_masses": {"300 K": [3.4, 3.4, 3.7, 5.9], "600 K": [6.3, 6.3, 6.5, 8.2], "900 K": [9.4, 9.4, 9.6, 11]}, "seebeck_mass_in_electron_masses": {"300 K": [2.5, 2.6, 2.7, 3.9], "600 K": [3.0, 3.0, 3.1, 3.0], "900 K": [2.7, 2.7, 2.7, 2.5]}, "highest_power_factor_over_relaxation_time_1e10_W_per_m_K2_s": {"300 K": 5.4, "600 K": 7.9, "900 K": 7.6}, "doping_at_that_power_factor_per_cm3": {"300 K": 9e+20, "600 K": 6e+20, "900 K": 8e+20}, "seebeck_coefficient_at_that_power_factor_microvolt_per_K": {"300 K": -113, "600 K": -183, "900 K": -195}, "gap_of_these_bands_eV": 4.33}, "structure": {"cell": {"a": 5.883, "c": 15.692}, "sites": [["Sr", "2a", 0, 0, 0.25], ["Sr", "2b", 0, 0, 0], ["Sr", "4f", "1/3", "2/3", 0.1389], ["Nb", "4f", "1/3", "2/3", 0.6542], ["O", "6h", 0.448, 0.0374, 0.25], ["O", "12i", 0.0826, 0.3501, 0.6032]], "relaxed_in": "r²SCAN", "starting_structure": "a calculated one from the Materials Project"}, "ground_state": {"method": "r²SCAN", "program": "dft", "energy_above_hull_meV_per_atom": 0, "magnetic_order": "none"}, "notes_on_the_results": {"notes": ["The bands have a gap of 4.33 eV, against a gap of 4.34 eV without spin–orbit coupling.", "The sums count the calculated bands' states within 1.2 eV of the band edges, with BoltzTraP2's limit on the Fermi function's argument (fd._FD_XMAX) set to 60. For the second set, our script finds the mean squared velocity at each energy in bins of 0.005 meV, on up to eight randomly shifted k-meshes.", "BoltzTraP2 interpolated the bands from 715 k-points that symmetry leaves distinct, and misses further points near the edges by about 2 meV. The crystal's lattice planes lie up to 15.7 Å apart, so each k-point near a band edge was put on a line of 16 across the zone, at right angles to those planes. As a check, the sums were repeated with lines of half as many, and with a Fourier series that is smoother from one line to the next, each time with other random shifts. That changes the given tables of Seebeck coefficients and conductivities by 5% or less, with a coefficient's size taken as at least 86 μV/K and at most 500. Any that it changes by over 5%, or doesn't give, is null, as is an axis's coefficient wherever its conductivity is. So is any mass or power factor that rests on one, or itself changes by over 10%, or whose best doping isn't settled.", "The remaining notes are on the crystal's structure and ground state.", "The crystal's relaxation began in space group P-1 with 30 atoms in the primitive cell, and ended within 0.03 Å of the higher symmetry of space group P6_3/m."]}, "run_times": {"this_property": ["r²SCAN+SOC single point with band energies, 2 runs (30 atoms, 24 k-points): 79 s (bands at 58 k-points) and 2.0 min (bands at 103 k-points) on 16 vCPUs (AMD EPYC).", "r²SCAN+SOC single point with band energies, 4 runs (30 atoms, 24 k-points, bands at 150 k-points): 3.5 to 9.0 min each on 16 vCPUs (Intel Xeon), summing to 25 min.", "BoltzTraP2, band interpolation and Boltzmann transport, 3 runs (30 atoms, 34 bands): from 31 s (359 irreducible k-points) to 75 s (715 irreducible k-points) on 4 vCPUs (AMD EPYC), summing to 2.9 min.", "Together these used 7.8 vCPU-hours."]}}